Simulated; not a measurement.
{"formula": "BaNb2F11", "space_group": "Ibam", "property": "relaxed structure and formation energy", "method": {"name": "r²SCAN", "program": "dft", "known_error": "On oxides and halides in our tests, it missed measured formation enthalpies by 0.07 eV per atom and volumes by 1% on average. Its competing phases and elements may have used any of our builds. Put on one zero, their energies agreed within 0.13 meV per atom in nine of ten, but about one magnetic run in fifty ended in another state."}, "notes": ["A learned potential took the relaxation's first steps, and DFT finished it. No distortion of lower symmetry was looked for, except any that an order of spins or orbitals brings, so the crystal may be unstable against one.", "The hull is built from a list of measured and predicted phases of these elements, in the same method. Most of those were relaxed by a learned potential and then loosely by DFT, which in a few left the potential's cell as it was.", "In our tests the cohesive energies of 22 transition metals missed by 0.4 eV per atom on average, and a compound carries its elements' errors in proportion.", "A label such as F1 counts that element's sites, in the structure's order.", "The formation energy is relative to bcc Ba, bcc Nb and F₂ molecules.", "Our list of phases has no other structure of this formula, so none was compared.", "Without a U, r²SCAN can turn an insulating oxide or halide with moments into a metal.", "r²SCAN can give a metal moments that are too large, or that the real one lacks, and can choose the wrong order."], "caution": "Some of these results are doubtful; see the notes after them.", "values": {"formation_energy_eV_per_atom": -3.523, "energy_above_hull_meV_per_atom": 51, "cohesive_energy_eV_per_atom": 5.28, "band_gap_eV": 0.0, "states_at_fermi_level_per_eV_per_atom": 0.09, "unenhanced_sommerfeld_coefficient_mJ_per_K2_per_mol_of_atoms": 0.21, "density_g_per_cm3": 3.74, "volume_Å3_per_atom": 16.87, "magnetic_order": "ferromagnetic", "kind_of_order_is_decided_in_this_method": false, "net_moment_μB_per_formula_unit": 1.0, "dimensions_of_bonding": 3, "is_polar": false, "nearest_neighbours_Å": {"Nb–F": 1.94, "Ba–F": 2.65}, "neighbours": {"Ba": "8 F (4 at 2.65 and 4 at 2.66 Å) [distorted BaF₈ square antiprism]", "Nb": "7 F (4 at 1.94, 1 at 2.07 and 2 at 2.09 Å)", "F1": "2 Nb at 2.07 Å (180° apart)", "F2": "2 Nb at 2.09 Å (160° apart)", "F3": "1 Nb at 1.94 Å and 1 Ba at 2.65 Å", "F4": "1 Nb at 1.94 Å and 1 Ba at 2.66 Å"}, "lowest_mixture_of_other_formulas": [{"formula": "BaNbF7", "space_group": "Pa-3", "share_of_atoms": 0.643, "formation_energy_eV_per_atom": -3.753, "structure_is_by_analogy": true}, {"formula": "NbF5", "space_group": "C2/m", "share_of_atoms": 0.257, "formation_energy_eV_per_atom": -3.339, "structure_is_from": "the Materials Project"}, {"formula": "Nb2F5", "space_group": "Im-3m", "share_of_atoms": 0.1, "formation_energy_eV_per_atom": -3.022, "structure_is_from": "the Materials Project"}], "energy_above_that_mixture_meV_per_atom": 51}, "structure": {"cell": {"a": 7.696, "b": 10.136, "c": 12.106}, "sites": [["Ba", "4a", 0, 0, 0.25], ["Nb", "8j", 0.1287, 0.3211, 0], ["F", "4d", 0.5, 0, 0], ["F", "8j", 0.1379, 0.7161, 0], ["F", "16k", 0.0948, 0.1978, 0.1205], ["F", "16k", 0.247, 0.0769, 0.3896]], "relaxed_in": "r²SCAN", "before_relaxation": {"source": "a calculated one from the Alexandria database", "space_group": "Ibam", "cell": {"a": 7.827, "b": 10.32, "c": 12.162}, "sites": [["Ba", "4a", 0, 0, 0.25], ["Nb", "8j", 0.1279, 0.3214, 0], ["F", "4d", 0.5, 0, 0], ["F", "8j", 0.1366, 0.7161, 0], ["F", "16k", 0.097, 0.1977, 0.122], ["F", "16k", 0.2478, 0.0777, 0.3876]]}}, "notes_on_the_results": {"notes": ["The states at the Fermi level are averaged over about 0.1 eV. Its bands overlap so little that this average may be what gives it most of them, so they and the Sommerfeld coefficient are only rough.", "Through its 8 F, Ba shares corners with 8 Nb. Through its 7 F, Nb shares corners with 4 Ba and 3 Nb.", "The relaxed crystal is itself among the listed phases, one from Alexandria.", "The magnetic order is undecided, since the lowest states are too close to rank with confidence.", "Any gap is under 0.05 eV, as the valence and conduction bands touch or nearly do. They are at most 0.01 eV apart."]}, "run_times": {"relaxation_and_ground_state": ["The learned potential PET-MAD, first guess at the structure, which DFT may not use (28 atoms): 16 s on 4 vCPUs (AMD EPYC).", "r²SCAN single point, 2 runs (28 atoms): 19 s (45 k-points, light settings) and 26 s (3×3×3 k-mesh, spin-polarised) on 4 vCPUs (AMD EPYC).", "r²SCAN single point, 14 runs (spin-polarised): from 10 s (28 atoms, 45 k-points, light settings) to 87 s (56 atoms, 120 k-points) on 16 vCPUs (AMD EPYC), summing to 7.1 min.", "r²SCAN relaxation (28 atoms, 75 k-points, spin-polarised, 6 steps): 33 s on 16 vCPUs (AMD EPYC).", "r²SCAN single point with band energies, 3 runs (28 atoms, 240 k-points, spin-polarised): from 39 s (bands at 15 k-points) to 87 s (bands at 103 k-points) on 16 vCPUs (AMD EPYC), summing to 2.8 min.", "Together these used 2.9 vCPU-hours."]}}